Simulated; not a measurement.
{"formula": "YB", "space_group": "P4/mmm", "property": "orbital make-up of the electronic states", "method": {"name": "r²SCAN, with Löwdin's projections of the states", "program": "our DFT code", "known_error": "In our tests on 61 crystals, our DFT code and VASP agreed within 0.05 eV on a centre and 1 point on a share nine times in ten, but another choice of orbitals often changes a share by 10 to 60% of itself, and typically moves a centre by 0.1 eV, or by 0.3 for an early metal's d and 0.7 for a metal's p."}, "notes": ["Our DFT code projects the states on free atoms' orbitals, made orthogonal by Löwdin's method, and our own script averages over energy, so counts and shares are approximate.", "A shell's centre is the mean energy of the middle 80% of its filled states, over all its element's atoms, and its marks are the means around their 10% and 90% points. Its count includes its share of the bonds, so a formally empty shell has one too.", "Energies are from the Fermi level, and states are counted down to −17 eV. A shell may have gaps between its marks, so its centre is a mean and needn't be a level. Weight in a distant band can pull a mark far out, and the centre too.", "Densities of states are of both spins, and are converged to about 5%, except beside narrow peaks and in dips. Those at the Fermi level are averaged over about 0.1 eV, so beside a steep edge they take in its tail.", "The rest of the states lies in shells that aren't named, such as most elements' outer s, or in no orbital, as between the atoms. Most metals' empty p shells aren't projected on, so their neighbours' counts and shares take in part of that weight.", "The d shell of Y is wide enough to take in part of the neighbours' states, so its weight in the filled states and at the Fermi level can be too high.", "The remaining notes are on the crystal's structure and ground state.", "r²SCAN can give a metal moments that are too large, or that the real one lacks, and can choose the wrong order."], "structure": {"cell": {"a": 9.51, "c": 3.273}, "sites": [["Y", "4j", 0.332, 0.332, 0], ["Y", "4m", 0.2932, 0, 0.5], ["B", "4n", 0.0952, 0.5, 0], ["B", "4o", 0.1792, 0.5, 0.5]], "relaxed_in": "r²SCAN", "starting_structure": "a calculated one from the Alexandria database"}, "values": {"filled_shells": {"Y 4d": {"electrons_per_atom": 2.0, "centre_eV": -1.74, "lower_mark_eV": -6.4, "upper_mark_eV": -0.3}, "B 2p": {"electrons_per_atom": 2.5, "centre_eV": -3.17, "lower_mark_eV": -7.4, "upper_mark_eV": -0.8}}, "states_at_the_fermi_level_per_eV_per_atom": 0.35, "mean_states_per_eV_per_atom_in_ranges_from_the_fermi_level": {"−1.5 to 0 eV": 0.61, "−0.3 to 0 eV": 0.53, "0 to 0.3 eV": 0.45, "0 to 1.5 eV": 0.49}, "shares_at_the_fermi_level_percent": {"Y 4d": 68, "B 2p": 22, "the rest": 10}, "states_at_the_fermi_level_per_eV_per_atom_of_its_element": {"Y 4d": 0.47, "B 2p": 0.15}}, "ground_state": {"method": "r²SCAN", "program": "our DFT code", "energy_above_hull_meV_per_atom": 97, "magnetic_order": "ferromagnetic"}, "notes_on_the_results": {"notes": ["Within 1.5 eV of the Fermi level the density of states, per eV and atom and averaged over about 0.1 eV, is highest (0.83) at −0.60 eV. It stays above half of that from −1.98 to −0.12 eV, which reaches beyond those 1.5 eV. Within 1.5 eV of the Fermi level it is lowest (0.33) at +1.35 eV.", "The remaining notes are on the crystal's structure and ground state.", "Another structure of this formula, one from Alexandria in space group Cmcm, lies 79 meV per atom below the crystal."]}, "run_times": {"this_property": ["Our DFT code, r²SCAN single point with density of states, 2 runs (16 atoms, 176 k-points, 980-point k-mesh for the density of states, spin-polarised): 80 s to 3.0 min each on 16 vCPUs (AMD EPYC)."]}}